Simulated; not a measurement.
{"formula": "RbPb2F5", "space_group": "Immm", "property": "band gap", "method": {"name": "HSE06, without phonons or spin–orbit coupling, but for the values that name the coupling", "program": "dft", "known_error": "In our tests on ten halides of Tl or Pb, HSE06 without spin–orbit coupling missed the measured gap by 0.3 eV on average, either way."}, "notes": ["HSE06's band edges were sought on its k-mesh, at points where the ground state's bands lie at or near their edges, and where its own levels pointed to a narrower gap. So a place that symmetry doesn't fix is usually taken from those bands, and is only rough.", "The change that spin–orbit coupling makes to the gap is from HSE06 made self-consistent with it.", "In our tests on five halides of Tl or Pb, HSE06's gap with the coupling was 0.4 to 1.0 eV narrower than the measured one.", "Coordinates of k are in the reciprocal axes of the conventional cell."], "structure": {"cell": {"a": 3.695, "b": 6.33, "c": 12.771}, "sites": [["Rb", "2a", 0, 0, 0], ["Pb", "4j", 0.5, 0, 0.3207], ["F", "2d", 0.5, 0, 0.5], ["F", "8l", 0, 0.2579, 0.3514]], "relaxed_in": "r²SCAN", "starting_structure": "a calculated one from the Alexandria database"}, "values": {"band_gap_eV": 5.14, "gap_type": "indirect", "valence_top_at": "near k = (0.36, 0.03, 0.06)", "conduction_bottom_at": "near k = (0, 0.28, 1)", "least_direct_gap_eV": 5.35, "least_direct_gap_at": "zone-boundary point k = (0.5, 0, 0.5)", "band_gap_with_spin_orbit_eV": 4.85, "least_direct_gap_with_spin_orbit_eV": 4.98}, "ground_state": {"method": "r²SCAN", "program": "dft", "energy_above_hull_meV_per_atom": 45, "band_gap_eV": 4.37, "band_gap_with_spin_orbit_eV": 4.06, "magnetic_order": "none"}, "run_times": {"this_property": ["HSE06 single point with band energies, 2 runs (8 atoms): 9 s (36 k-points, bands at 3 k-points) and 20 s (45 k-points, bands at 8 k-points) on 16 vCPUs.", "HSE06+SOC single point with band energies (8 atoms, 36 k-points, bands at 3 k-points): 46 s on 16 vCPUs (Intel Xeon).", "Together these used 20 vCPU-minutes."]}}